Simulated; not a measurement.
{"formula": "K3P6N11", "space_group": "P4_132", "property": "point defect", "of": {"defect": "interstitial N"}, "method": {"name": "HSE06 supercell at one k-point, with the atoms held where r²SCAN left them after a search in PBEsol, and corrected for its size", "program": "VASP 6.6.1, with our DFT code for the band gap and the permittivities, and pydefect 0.10.1 for the correction"}, "notes": ["Each charge's spin was chosen at a k-point that splits degenerate levels, and in PBEsol unless another came close there, so a higher one may be the true one. Only its likeliest places were calculated, so a lower one may have been missed. Only the nearest neighbours are listed, so longer bonds may be left out.", "The remaining notes are on the crystal's structure and ground state.", "The gap in r²SCAN is typically 20 to 30% too narrow, by our tests."], "caution": "Some of these results are doubtful; see the notes after them.", "values": {"host_band_gap_eV": 5.39, "stable_charges": null, "transition_levels": [{"charges": "+2/+1", "above_valence_band_eV": 0.26, "below_conduction_band_eV": 5.13}, {"charges": "+1/0", "above_valence_band_eV": 2.07, "below_conduction_band_eV": 3.33}, {"charges": "0/-3", "above_valence_band_eV": null, "below_conduction_band_eV": null}]}, "structure": {"cell": {"a": 10.409}, "sites": [["K", "4a", 0.375, 0.375, 0.375], ["K", "8c", 0.7506, 0.7506, 0.7506], ["P", "24e", 0.0334, 0.8221, 0.5516], ["N", "8c", 0.2037, 0.2037, 0.2037], ["N", "12d", 0.125, 0.1976, 0.4476], ["N", "24e", 0.0139, 0.3556, 0.2791]], "relaxed_in": "r²SCAN", "starting_structure": "a calculated one from the Materials Project"}, "ground_state": {"method": "r²SCAN", "program": "our DFT code", "energy_above_hull_meV_per_atom": 0, "magnetic_order": "none"}, "notes_on_the_results": {"notes": ["Charges from +3 to −3 were calculated, in a supercell of 80 atoms whose images lie 10.4 Å apart. There, at one mean-value k-point, away from Γ, VASP relaxed 23 defect structures with PBEsol, and then, with r²SCAN, the best at each charge that the defect held. A relaxation stops, often at its first step in the second functional, once it is predicted to gain under 4 meV more in the first or 8 meV in the second, and that gain is counted. One that runs out of steps may have up to 50 meV left. The size correction (after Kumagai and Oba) uses a static permittivity of 8.5.", "VASP then ran HSE06 on seven of the defect's structures and on the perfect cell, with the atoms held. Those are the states that were stable in r²SCAN or might become so, and the hybrid hasn't tested any other charge. The valence-band top is the perfect cell's highest level, moved by r²SCAN's step from its k-point to the true top, and the gap of 5.4 eV is HSE06's by our DFT code.", "The study in r²SCAN has these doubts. The closed shell at a charge of −1 came out unstable beside a stable open one, from whose structure it wasn't started. So a lower form or spin of it may have been missed, and its energy and levels aren't settled. That charge may be the lowest in mid-gap, so the energy there isn't settled. The hybrid ran only on its structures, so a level beside a charge of −1 isn't settled here either.", "As the Fermi level rises through the gap, the defect's charge seems to go from +2 to +1, then 0, then −3. (+2/+1) lies 0.26 eV above the valence-band top and 5.13 eV below the conduction-band bottom. (+1/0) lies 2.07 eV above the valence-band top and 3.33 eV below the conduction-band bottom. (0/−3) isn't settled, and came out 2.64 eV above the valence-band top and 2.76 eV below the conduction-band bottom. It takes more than one electron at once (negative U), and there the charge −1 lies 0.24 eV higher and −2 lies 0.96 eV higher.", "Counting from the valence-band top, the study from r²SCAN's energies, in the same gap, has (+2/+1) at 0.45 eV; (+1/0) at 2.01 eV; (0/−3) at 2.55 eV. Not all of that study's levels are settled.", "At a charge of −3, it has 2 P at 1.63 Å, and 2 P atoms have moved 1.2 Å towards it. At a charge of 0, with one unpaired electron and 77% of the atoms' spin on one N, it has 1 N at 1.38 Å. At a charge of +1, it has 1 N at 1.23 Å. At a charge of +2, with one unpaired electron and 66% of the atoms' spin on one N, it has 1 N at 1.19 Å.", "At a charge of +2, HSE06 leaves a force of 1.4 eV/Å, net of any in the perfect cell, on an atom, so that state might gain up to some tenths of an eV by relaxing.", "That near the valence-band top, and at so high a charge, (+2/+1) may not lie in the gap at all, given the error of the correction for the cell's size.", "In the study in r²SCAN, the last hole at a charge of +2 is bound hardly more deeply, if at all, than one that traps itself in the perfect crystal, which gains 0.32 eV with its self-interaction avoided. So it may belong or pass to the host, and that charge may not be stable. HSE06 often makes so wide a gap too narrow, by a few tenths of an eV or, in the widest, by over 2 eV, so levels may lie further from one edge or both than is given, and one just inside the true gap may be missed."], "on_the_method": {"known_error": "This sort of defect wasn't checked systematically, but donors' levels deeper than 0.1 eV were 0.3 eV from measured ones on average, and anion vacancies' 0.5 eV."}}, "run_times": {"this_property": ["Our DFT code, r²SCAN single point (80 atoms, 3×3×3 k-mesh): 14 s on 16 vCPUs (Intel Xeon).", "Our DFT code, HSE06 single point (80 atoms, 4 k-points): 1.7 min on 32 vCPUs (Intel Xeon).", "Our DFT code, r²SCAN single point with band energies (80 atoms, 3×3×3 k-mesh, bands at 4 k-points): 13 s on 16 vCPUs (AMD EPYC).", "Our DFT code, r²SCAN DFPT Γ-point phonons, permittivity and Born charges with their ground state (80 atoms, 3×3×3 k-mesh, further k-points of its own for the field's response): 4.7 min on 16 vCPUs (AMD EPYC).", "pydefect, finite-size charge corrections, 40 runs: 2 to 5 s each on 4 vCPUs, summing to 96 s.", "Its runs, timed or not, include those on the perfect crystal, and the semilocal search for the defect's structures."]}}